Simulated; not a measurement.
{"material": "amorphous Nb₇₁Te₂₉ oxide", "family": "optical oxide films and glasses", "design": {"base": "Nb", "second": "Te", "second_percent": 29, "third": null, "third_percent": 0, "fourth": null, "fourth_percent": 0}, "nominal_atomic_percent": {"Nb": 21.16, "O": 70.19, "Te": 8.64}, "method": "One cell of this glass, which learned potentials quenched from the melt and DFT then relaxed. One cell's values scatter about the glass's. Springs kept the hot anions from pairing. So fast a quench leaves more disorder than a real glass has, and the composition may really crystallise or unmix. VASP then calculated the cells in r²SCAN+rVV10 at one k-point, without spin. A learned potential proposes how the ions follow a strain or a field, and directions in which it slides are pinned. That can leave one cell's modulus a fifth too high. The moduli are Voigt's averages, an upper bound. Neighbours are counted within 1.32 times the cation's usual distance to its three nearest anions, and their means are over the cations. The mean bond length averages each kind of bond's median. The formation energy is from the elements' crystals and molecules, with no correction. The electrons' responses are plain r²SCAN's. The spectrum is of independent electrons on a finer mesh, with the empty bands raised by HSE06's shift. Tauc's line is fitted where α is 30,000 to 200,000 per cm, and no gap is given where it ends well below the cells' lowest transitions. The index is at 633 nm, from ε∞ in a finite field, with that spectrum's dispersion.", "check_against_measurements": {"summary": "Against measurements on dense films and bulk glasses of oxides and oxynitrides, this method's mean error, and its root-mean-square error in a change, were: density 1% low and 5% (45 cases); Young's modulus 18% low and 21% (29 cases); index 1% high and 3% (34 cases); dielectric constant κ 3% low and 37% (76 cases); Tauc gap 13% low and 23% (31 cases, and 1 with no value). Over amorphous materials of all sorts, they were 1% high and 2% for 50 bond lengths, and 1% high and 13% for 53 coordination numbers. No formation energy or thermal conductivity was compared.", "properties": {"density": {"bar": "met", "least_change_taken_as_resolved": "12%"}, "Young's modulus": {"bar": "missed, with an error in a change of 21% (23% among films), against a bar of 11% and 64% for predicting no change", "least_change_taken_as_resolved": "26%"}, "refractive index": {"bar": "missed, with an error in a change of 4.1% among films, against a bar of 3.5% and 19% for predicting no change", "least_change_taken_as_resolved": "7%"}, "dielectric constant κ": {"bar": "missed, with an error in a change of 37% (45% among films), against a bar of 15% and 90% for predicting no change", "least_change_taken_as_resolved": "57%"}, "Tauc gap": {"bar": "missed, with an error in a change of 23%, against a bar of 9% and 39% for predicting no change", "least_change_taken_as_resolved": "26%"}, "mean bond length": {"bar": "missed, with an error in a change of 2.7% among films, against a bar of 2% and 22% for predicting no change", "least_change_taken_as_resolved": "4%"}, "mean coordination number": {"bar": "missed, with an error in a change of 13% (15% among films), against a bar of 10% and 69% for predicting no change", "least_change_taken_as_resolved": "17%"}}}, "atoms_in_the_cell": {"Nb": 22, "O": 73, "Te": 9}, "density_g_per_cm3": 4.645, "youngs_modulus_gpa": 62.726, "mean_coordination": 5.065, "mean_bond_length_angstrom": 1.957, "formation_energy_ev_per_atom": -2.403, "bulk_modulus_gpa": 45.85, "shear_modulus_gpa": 24.657, "failures": [], "structure_from_the_learned_potential": {"cubic_cell_side_angstrom": 11.555, "positions_angstrom": {"Nb": [[8.264, 6.093, 0.573], [2.979, 1.561, 3.383], [5.999, 5.365, 3.382], [2.516, 6.633, 4.342], [2.516, 3.33, 9.607], [10.801, 3.411, 8.057], [10.749, 10.834, 3.008], [2.065, 0.639, 11.468], [7.624, 11.172, 3.257], [0.387, 3.55, 4.461], [6.76, 0.195, 6.826], [8.04, 9.288, 10.38], [9.531, 8.066, 5.441], [9.781, 0.103, 0.273], [4.263, 2.696, 6.648], [2.322, 9.792, 4.605], [2.259, 11.385, 7.889], [0.402, 9.537, 11.087], [8.902, 6.156, 8.556], [4.321, 5.957, 6.677], [0.171, 5.847, 10.268], [5.665, 4.923, 9.777]], "O": [[6.275, 0.642, 8.757], [4.265, 5.709, 4.526], [3.617, 10.302, 8.825], [1.25, 8.108, 4.222], [1.867, 5.184, 9.96], [5.877, 10.01, 7.157], [6.712, 11.467, 4.924], [0.094, 5.226, 0.619], [9.084, 4.357, 0.676], [6.37, 3.52, 4.054], [9.956, 9.845, 10.762], [0.047, 0.12, 11.092], [4.487, 5.96, 8.553], [3.91, 0.735, 11.216], [6.1, 9.547, 9.924], [6.034, 7.297, 3.438], [2.524, 6.298, 2.408], [1.264, 5.256, 4.581], [3.979, 2.73, 8.548], [3.248, 4.232, 6.526], [0.727, 10.719, 4.059], [0.498, 0.081, 6.981], [11.519, 9.582, 1.401], [7.335, 5.633, 4.976], [5.474, 7.406, 6.22], [7.86, 8.685, 5.089], [7.024, 1.003, 2.225], [2.488, 9.878, 6.381], [5.69, 4.351, 6.639], [2.01, 0.747, 1.717], [2.12, 10.202, 11.253], [10.785, 3.684, 3.147], [3.957, 2.322, 4.753], [11.096, 5.772, 8.519], [10.981, 3.458, 6.101], [3.313, 11.287, 3.926], [10.555, 9.353, 6.445], [10.798, 0.761, 1.886], [6.594, 3.418, 9.258], [7.332, 5.517, 2.117], [3.308, 0.92, 6.866], [4.485, 1.712, 2.1], [10.908, 3.86, 10.194], [9.44, 6.237, 10.426], [10.226, 8.906, 3.565], [9.263, 6.877, 6.803], [6.13, 2.002, 6.477], [2.051, 0.986, 9.307], [6.269, 1.954, 11.371], [8.59, 8.432, 8.902], [10.261, 6.597, 4.329], [0.489, 7.684, 10.773], [9.025, 4.32, 8.068], [7.747, 8.02, 0.071], [9.503, 7.061, 1.66], [1.847, 2.639, 11.234], [9.391, 1.867, 11.454], [7.102, 6.083, 8.692], [6.531, 9.771, 2.873], [2.291, 3.469, 2.682], [2.741, 6.858, 6.294], [1.296, 1.885, 4.327], [8.974, 10.638, 1.744], [1.194, 3.331, 8.285], [9.405, 11.354, 4.18], [0.607, 9.958, 8.938], [6.553, 5.659, 11.211], [10.313, 1.776, 8.406], [7.997, 11.334, 10.798], [8.485, 0.142, 7.05], [3.693, 8.448, 4.132], [4.746, 4.758, 2.019], [4.142, 4.212, 10.598]], "Te": [[10.697, 10.672, 7.872], [10.734, 3.448, 0.544], [4.974, 9.051, 8.508], [2.948, 4.715, 1.422], [11.022, 7.364, 2.73], [7.422, 1.676, 9.834], [7.304, 3.871, 5.677], [5.453, 0.6, 0.915], [5.782, 8.697, 4.643]]}}, "structure_relaxed_by_dft": {"cubic_cell_side_angstrom": 11.595, "positions_angstrom": {"Nb": [[8.282, 6.1, 0.579], [2.98, 1.556, 3.396], [6.015, 5.392, 3.421], [2.53, 6.67, 4.36], [2.521, 3.354, 9.646], [10.849, 3.419, 8.067], [10.779, 10.862, 3.017], [2.046, 0.638, 11.502], [7.638, 11.22, 3.256], [0.427, 3.569, 4.471], [6.772, 0.192, 6.847], [8.061, 9.312, 10.42], [9.562, 8.113, 5.468], [9.803, 0.101, 0.272], [4.305, 2.72, 6.657], [2.333, 9.828, 4.623], [2.309, 11.435, 7.904], [0.383, 9.57, 11.126], [8.943, 6.174, 8.582], [4.353, 5.989, 6.69], [0.161, 5.873, 10.308], [5.696, 4.918, 9.796]], "O": [[6.251, 0.641, 8.787], [4.286, 5.736, 4.537], [3.64, 10.342, 8.862], [1.267, 8.147, 4.239], [1.867, 5.209, 10.021], [5.884, 10.046, 7.203], [6.751, 11.498, 4.951], [0.074, 5.219, 0.608], [9.105, 4.363, 0.677], [6.382, 3.553, 4.096], [9.983, 9.902, 10.786], [0.049, 0.124, 11.124], [4.527, 5.955, 8.564], [3.904, 0.761, 11.287], [6.127, 9.553, 9.95], [6.067, 7.333, 3.476], [2.56, 6.336, 2.414], [1.277, 5.302, 4.594], [3.969, 2.748, 8.55], [3.289, 4.264, 6.517], [0.724, 10.728, 4.062], [0.532, 0.064, 7.014], [11.537, 9.623, 1.396], [7.337, 5.655, 5.011], [5.502, 7.447, 6.229], [7.886, 8.716, 5.122], [7.036, 1.016, 2.23], [2.508, 9.914, 6.403], [5.725, 4.368, 6.663], [2.005, 0.78, 1.716], [2.106, 10.242, 11.293], [10.838, 3.704, 3.194], [3.961, 2.314, 4.789], [11.137, 5.798, 8.552], [11.068, 3.468, 6.115], [3.315, 11.327, 3.914], [10.6, 9.397, 6.472], [10.834, 0.741, 1.883], [6.601, 3.398, 9.287], [7.335, 5.572, 2.127], [3.375, 0.911, 6.893], [4.49, 1.754, 2.097], [10.918, 3.879, 10.218], [9.471, 6.245, 10.458], [10.242, 8.928, 3.558], [9.29, 6.926, 6.833], [6.173, 2.019, 6.492], [2.077, 0.969, 9.342], [6.282, 1.923, 11.398], [8.63, 8.448, 8.953], [10.296, 6.636, 4.362], [0.466, 7.713, 10.807], [9.079, 4.335, 8.07], [7.8, 8.028, 0.082], [9.553, 7.047, 1.672], [1.809, 2.642, 11.245], [9.43, 1.859, 11.473], [7.142, 6.067, 8.712], [6.534, 9.826, 2.885], [2.311, 3.51, 2.738], [2.772, 6.893, 6.311], [1.303, 1.869, 4.321], [8.987, 10.674, 1.741], [1.208, 3.365, 8.32], [9.425, 11.377, 4.186], [0.58, 9.963, 8.973], [6.595, 5.644, 11.238], [10.38, 1.774, 8.408], [8.007, 11.358, 10.832], [8.492, 0.154, 7.112], [3.718, 8.489, 4.155], [4.759, 4.779, 2.046], [4.161, 4.224, 10.613]], "Te": [[10.76, 10.715, 7.899], [10.755, 3.459, 0.515], [4.987, 9.087, 8.543], [2.966, 4.737, 1.467], [11.043, 7.377, 2.757], [7.417, 1.645, 9.857], [7.338, 3.894, 5.709], [5.44, 0.616, 0.933], [5.804, 8.735, 4.666]]}}, "run_times": ["melt and quench on the learned potential PET-MAD-S 1.6 (with VASP's single points, to correct its pressure), 6 runs (104 atoms): 7,315 to 8,002 s each on 4 vCPUs (AMD EPYC).", "r²SCAN+rVV10 relaxation in VASP, 6 runs (104 atoms): 481 to 1,300 s each on 16 vCPUs (AMD EPYC, Intel Xeon).", "r²SCAN response to a field in VASP, 4 runs (104 atoms): 2,288 to 5,739 s each on 16 vCPUs (AMD EPYC, Intel Xeon).", "r²SCAN+rVV10 force constants in VASP, 4 runs (104 atoms): 452 to 1,067 s each on 16 vCPUs (AMD EPYC, Intel Xeon).", "r²SCAN+rVV10 elastic constants in VASP, 6 runs (104 atoms): 799 to 2,028 s each on 16 vCPUs (AMD EPYC, Intel Xeon).", "HSE06 levels in VASP, 4 runs (104 atoms): 188 to 411 s each on 16 vCPUs (AMD EPYC, Intel Xeon).", "r²SCAN optical spectrum in VASP, 4 runs (104 atoms): 678 to 1,278 s each on 16 vCPUs (AMD EPYC).", "r²SCAN response to a field in VASP (again, by damped steps, as the Born charges had missed their sum rule) (104 atoms): 5,097 s on 16 vCPUs (AMD EPYC)."]}